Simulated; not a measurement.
{"formula": "RbCuMoCl6", "space_group": "C2", "property": "Bader charges", "method": {"name": "r²SCAN+U+rVV10 (U = 2.7 eV on Mo), with Bader's analysis of the density", "program": "our DFT code", "known_error": "In our tests on over 100 crystals, our DFT code's and VASP's mean charges of an element differed by 0.01 e in the median, and by about 0.3 e at most, in perchlorates, where our DFT code's match a calculation with all the electrons."}, "notes": ["Sites are numbered by element in the order of the structure's list, and are given only where an element's atoms differ by 0.05 e or more.", "A Bader charge is not an oxidation state: in a salt it's usually smaller, and in an alloy it also counts how the atoms share the space.", "Our own script averages the atoms' charges, and gives any maximum of the density on a bond between two like atoms of a non-metal or metalloid to those atoms.", "The remaining notes are on the crystal's structure and ground state.", "r²SCAN binds monovalent Cu in halides too weakly against divalent Cu and the metal, by 0.3 to 0.5 eV for each Cu atom in our tests against measurement. So it makes the real CuCl, CuBr and CuI unstable, and halides with less Cu too stable.", "r²SCAN+U+rVV10 can choose the wrong magnetic order, or give one to a crystal that really has none."], "caution": "The crystal's structure or ground state is in some doubt; see the notes after the results.", "structure": {"cell": {"a": 6.512, "b": 10.592, "c": 7.324, "beta": 93.1}, "sites": [["Rb", "2a", 0, 0, 0], ["Cu", "2b", 0, 0.311, 0.5], ["Mo", "2b", 0, 0.6484, 0.5], ["Cl", "4c", 0.1345, 0.4686, 0.6902], ["Cl", "4c", 0.1696, 0.7958, 0.714], ["Cl", "4c", 0.1815, 0.1583, 0.6683]], "relaxed_in": "r²SCAN+U+rVV10 (U = 2.7 eV on Mo)", "starting_structure": "a calculated one from the Alexandria database"}, "values": {"mean_charges_e": {"Rb": 0.89, "Cu": 1.03, "Mo": 1.77, "Cl": -0.61}, "charges_of_unlike_sites_e": {"Cl1": -0.59, "Cl2": -0.67, "Cl3": -0.58}, "mean_basin_volumes_Å3": {"Rb": 28.4, "Cu": 10.6, "Mo": 14.0, "Cl": 29.9}}, "ground_state": {"method": "r²SCAN+U+rVV10", "program": "our DFT code", "energy_above_hull_meV_per_atom": 40, "magnetic_order": "antiferromagnetic"}, "notes_on_the_results": {"notes": ["The basins leave out 8% of the cell, where the density is under 0.001 electrons per bohr³.", "The remaining notes are on the crystal's structure and ground state.", "The crystal's relaxation began in space group P312 with 9 atoms in the primitive cell, and didn't keep that symmetry.", "The gap in r²SCAN+U+rVV10 may be too narrow, but a U on Mo or W can also open a gap in a crystal that is really a metal."]}, "run_times": {"this_property": ["Our DFT code, r²SCAN+U+rVV10 single point with Bader charges (18 atoms, 84 k-points, spin-polarised): 73 s on 16 vCPUs (Intel Xeon)."]}}